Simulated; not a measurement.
{"formula": "LaPtCu4", "space_group": "F-43m", "property": "electric field gradients and quadrupole couplings", "method": {"name": "r²SCAN", "program": "dft", "known_error": "In our tests on 74 crystals, 83 quadrupole couplings of various elements lay typically 10% from the measured ones, and within 25% four times in five, though small ones can be far off."}, "notes": ["The gradients are for atoms at rest. Vzz is the tensor's principal value of largest size. A coupling is the size of eQVzz/h, for the isotope's tabulated quadrupole moment Q (Stone, IAEA, INDC(NDS)-0833, 2021).", "Spin–orbit coupling is left out, which can move the gradients at and beside Pt. In our tests it moved some heavy elements' by next to nothing, and Bi's in Bi₂Se₃ by over half."], "values": {"sites": {"La": {"Vzz_1e21_V_per_m2": 0.0}, "Pt": {"Vzz_1e21_V_per_m2": 0.0}, "Cu": {"Vzz_1e21_V_per_m2": -3.39, "asymmetry": 0.0, "Vzz_axis": "along ⟨111⟩", "isotope": "63Cu", "quadrupole_coupling_size_MHz": 18.0, "highest_NQR_line_MHz": 9.02}}}, "structure": {"cell": {"a": 7.161}, "sites": [["La", "4a", 0, 0, 0], ["Pt", "4c", 0.25, 0.25, 0.25], ["Cu", "16e", 0.6233, 0.6233, 0.6233]], "relaxed_in": "r²SCAN", "starting_structure": "a calculated one from the Alexandria database"}, "ground_state": {"method": "r²SCAN", "program": "dft", "energy_above_hull_meV_per_atom": 112, "magnetic_order": "none"}, "notes_on_the_results": {"notes": ["Among the atoms of Cu, Vzz lies along 4 different directions.", "By Löwdin's projections, Cu's d orbitals hold 9.75 electrons, and dxy + dx²−y² − (dxz + dyz)/2 − dz² is +0.01, with z along the axis of Vzz. These counts move charge from anions to cations, so they compare only between sites with like neighbours, and to about 0.03 electron. A positive imbalance makes Vzz more positive, but uneven p orbitals, which aren't counted, often outweigh it."]}, "run_times": {"this_property": ["r²SCAN single point with electric field gradients, 2 runs (6 atoms): 23 s (16×16×16 k-mesh) and 24 s (2,000 k-points) on 4 vCPUs (Intel Xeon).", "r²SCAN single point (6 atoms, 1,024 k-points): 14 s on 4 vCPUs (Intel Xeon).", "Together these used 4.1 vCPU-minutes."]}}